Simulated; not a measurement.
{"formula": "Cu14ZnAs", "space_group": "Amm2", "property": "plasma frequency and Fermi velocity", "method": {"name": "r²SCAN", "program": "The DFT code and BoltzTraP2 26.3.1", "known_error": "In our tests on 28 metals, its plasma frequencies missed the measured ones by 13% in the median and were mostly too high, most of all in the magnets Fe and FeSn, at 1.7 and 2.6 times the measured."}, "notes": ["BoltzTraP2 interpolated the bands from 3430 irreducible k-points. The sums over the Fermi surface are at 300 K, without spin–orbit coupling. The plasma frequency is Drude's, unscreened. All electrons are taken to have one mean free path λ, which isn't calculated. Correlations that make electrons heavier are left out."], "structure": {"cell": {"a": 8.339, "b": 5.183, "c": 8.816}, "sites": [["Cu", "2a", 0, 0, 0], ["Cu", "2a", 0, 0, 0.4993], ["Cu", "4c", 0.245, 0, 0.6688], ["Cu", "4c", 0.2456, 0, 0.1677], ["Cu", "4d", 0, 0.2499, 0.2495], ["Cu", "4e", 0.5, 0.2494, 0.588], ["Cu", "8f", 0.2443, 0.2474, 0.9204], ["Zn", "2b", 0.5, 0, 0.8371], ["As", "2b", 0.5, 0, 0.339]], "relaxed_in": "r²SCAN", "starting_structure": "a calculated one from the Alexandria database"}, "values": {"plasma_frequency_eV": 5.23, "rms_fermi_velocity_1e5_m_per_s": 6.63, "resistivity_times_mean_free_path_1e-16_ohm_m2": 12.9, "lowest_plasma_frequency_eV": 4.83, "highest_plasma_frequency_eV": 5.85, "resistivity_times_mean_free_path_along_best_axis_1e-16_ohm_m2": 10.9, "resistivity_times_mean_free_path_along_worst_axis_1e-16_ohm_m2": 14.5}, "ground_state": {"method": "r²SCAN", "program": "dft", "energy_above_hull_meV_per_atom": 50, "magnetic_order": "none"}, "notes_on_the_results": {"notes": ["The plasma frequency is 5.85 eV along a, 4.96 along b and 4.83 along c, with a root mean square of 5.23. On their own k-mesh, these sums have 0.28 states per eV and atom at the Fermi level.", "The resistivity times λ is 10.9 × 10⁻¹⁶ Ω m² along a, 14.1 along b and 14.5 along c, with a harmonic mean of 12.9."]}, "run_times": {"this_property": ["r²SCAN single point with band energies, 17 runs (16 atoms, 256 k-points): from 33 s (bands at 78 k-points) to 1.9 min (bands at 320 k-points) on 16 vCPUs, summing to 25 min.", "BoltzTraP2, band interpolation and Boltzmann transport, 4 runs (16 atoms): from 6 s (7 bands, 78 irreducible k-points) to 14 s (6 bands, 1,248 irreducible k-points) on 4 vCPUs (Intel Xeon), summing to 39 s.", "BoltzTraP2, band interpolation and Boltzmann transport (16 atoms, 6 bands, 3,430 irreducible k-points): 44 s on 32 vCPUs (AMD EPYC).", "Together these used 7.1 vCPU-hours."]}}